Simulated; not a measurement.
{"step": "HF* → F* + H*", "covered_by": "F*, 16 in the cell, or 10.9 a nm²", "face": "θ-CuAl₂(001)", "about": "Part of a network of reactions for the thermal atomic layer deposition of CuAl2 on itself. The slab was cut from the crystal at rev-vdW-DF2's lattice (a = 6.044, c = 4.870 Å), and is 7.1 Å thick, with its lowest 55% of atoms held and Al outermost. In rev-vdW-DF2 it had the lowest surface energy of 29 endings of 9 low-index faces that aren't polar, each in its smallest cell, at chemical potentials midway between those of the film's equilibria with its two neighbouring solids. In rev-vdW-DF2's tests of this slab with Cl, CO and an adatom, a finer k-mesh than the energies' moved an energy of adsorption by up to 0.07 eV (5.8%), a wider cell (where the site was the same) by 0.02 eV (1.8%), and more held layers by 0.10 eV (8.0%), where the percentages are of those energies' mean size. The film is taken to be this form of the crystal, though it may grow in another, or be amorphous.", "method": "Plane-wave PAW DFT in our DFT code. rev-vdW-DF2 made the structures and vibrations, from starts that learned potentials proposed, and r²SCAN+rVV10, optB88-vdW and RPBE are single points on those structures. optB88-vdW is close kin to rev-vdW-DF2, so their agreement shows little. RPBE has no dispersion, so it binds large fragments too weakly, to the slab and to each other. A star marks what is adsorbed. Energies are electronic, with no zero-point energy unless they say so. PET-MAD ran with D3 dispersion. The slab is Al64Cu24, with its lowest 48 atoms held, in a cell of 1.46 nm² by 22.5 Å, with a dipole correction. Its k-mesh is 3×3 for structures and 3×3 for energies, which are extrapolated from a Gaussian smearing of 0.2 eV. Each energy had a search for lower electronic states. rev-vdW-DF2's also tested for a magnet, and the other methods have spin only where it found one. In a bond or a structure the slab's atoms are marked (s) and the layer's (l), and z is from the slab's highest atom under the layer alone. Atoms count as bonded within 1.22 times the sum of their covalent radii plus 0.1 Å, and hollows of different stacking aren't told apart. Wavenumbers are with the slab held still, so by the reduced mass the stretch of a bond to one of its atoms is too low, by up to about half where that atom is much the lighter. The layer is held still too, so the stretch of a heavy atom's bond to one of its light atoms can be several times too low. The layer's copies are spectators, and whatever the equation names is added to them. Every structure has that same count, which stay whole on the slab but are arranged anew, and its energy is taken against the layer alone, as its own search arranged it, which needn't be the lowest way. What is added can squeeze the spectators into the rest of a small cell, which can cost more than on a wide face at this coverage. Only a metal atom that is added, bare or in a complex, may bond to spectators, and not if one of its ligands is their like. Any other bond to one counts as another species, and so as another step. Whether such a layer would form, or last at a process's temperature, isn't tested here. Each reactant and product is at its lowest found, in a cell of its own with the whole layer.", "the_layer_alone_in_rev-vdW-DF2": {"copies_by_their_bonds": {"F to 2 Al": 14, "F to 1 Al": 2}, "it_rebuilds_the_face": "It moves atoms of the slab by up to about 1.5 Å."}, "search": "The learned potential PET-MAD began 18 scans and 40 guesses with the bonds half made, tried tops in 96 further arrangements of the spectators, and refined the lowest. DFT tried 3 of its lowest paths, and a lower one may exist. Moves between sites, of the spectators too, are taken to be faster than the step.", "known_errors": ["Against 15 barriers of small molecules on Ru, Rh, Ir and NiAl, derived from measurements (three are those of functionals that match molecular beams, one of them RPBE), the mean absolute error was 0.41 eV (46% of the mean size) in rev-vdW-DF2, 0.50 (55%) in r²SCAN+rVV10, 0.35 (39%) in optB88-vdW and 0.16 (18%) in RPBE. On average rev-vdW-DF2 put the 7 from the gas 0.56 eV (77%) too low, the 5 splittings on the surface 0.29 eV (31%) too low and the 3 recombinations 0.28 eV (22%) too high. In rev-vdW-DF2, 29 differences between them of over 0.2 eV (0.87 on average) were 58% off, and 86% had the right sign. So rev-vdW-DF2 missed our pass mark (0.2 eV and 25%, with differences under 50% off and 85% right in sign). RPBE met it. Trends between faces are barely tested. No measured case had a halogen, a precursor or a large ligand, or was on Mo or a silicide.", "That check is of clean faces. Among spectators only two values were checked, water's binding among O on Ru and CO's barrier to burning among O on Rh (with 0.44 of a layer, against the measured 0.5), and the mean absolute error was 0.18 eV (20% of the mean size) in rev-vdW-DF2, 0.33 (37%) in r²SCAN+rVV10, 0.18 (21%) in optB88-vdW and 0.27 (30%) in RPBE. These are too few for a pass.", "A lower arrangement may exist. A fragment that is no step's reactant has seldom had such a start.", "Of 161 random states and tops on covered faces, a search twice as long from another seed found one lower by over 0.1 eV for 29 (18%), by 1.12 eV at most, and only a higher one for 25. It found one for 1 of the 2 that had none.", "In 14 random cases with no spin in the narrower cells, VASP's r²SCAN+rVV10 gave the saddles' heights over their two ends within 0.008 eV of this program's on average (1.0% of their mean size), and 0.04 eV at worst."], "outcome": "The top is a saddle that was converged on DFT's forces, with a negative curvature along its mode. DFT relaxations from its two sides gave the structures before and after it. Those could stop at 0.05 eV/Å, so either may be a shelf and no true minimum. The saddle's mode hardly changes the reacting F–H distance, so it's mainly another motion, such as a turn, a slide or an approach to the slab.", "top_above_the_reactants_eV": {"covered": {"r²SCAN+rVV10": 1.21, "RPBE": 0.82}}, "top_above_the_free_molecule_eV": {"covered": {"r²SCAN+rVV10": 0.14, "optB88-vdW": 0.02, "RPBE": 0.34, "signs": "too near zero to tell"}, "clean": {"rev-vdW-DF2": -0.17, "optB88-vdW": -0.18, "RPBE": 0.01}}, "top_above_the_products_eV": {"covered": {"r²SCAN+rVV10": 3.96, "optB88-vdW": 2.79, "RPBE": 2.49}, "clean": {"rev-vdW-DF2": 1.66, "r²SCAN+rVV10": 1.64, "optB88-vdW": 1.84, "RPBE": 1.6}}, "reaction_energy_eV": {"covered": {"rev-vdW-DF2": -1.88, "r²SCAN+rVV10": -2.74, "optB88-vdW": -1.86, "RPBE": -1.68, "range": "1.06 eV, 52% of their mean size (0.88 eV without RPBE)", "signs": "agree"}}, "rise_of_the_top_from_the_clean_face_eV": {"r²SCAN+rVV10": 0.35, "optB88-vdW": 0.2, "RPBE": 0.33, "signs": "agree"}, "rates": {"about": "By transition-state theory, at kT/h over the highest in free energy of the top and the two sides, with no tunnelling, diffusion or count of equivalent paths. Where two fragments meet, a constant is per site, and is to be multiplied by both coverages. The adsorbate's atoms vibrate harmonically on a rigid slab, with imaginary modes and those under 50 cm⁻¹ raised to that, which understates the entropy of what is loosely bound. They leave out the layer's own vibrations and the entropy of its arrangements.", "°C": [200, 300, 400], "forward": {"rev-vdW-DF2_zero_point_change_to_the_top_eV": -0.03, "rev-vdW-DF2_prefactor_over_the_top_at_300_°C_per_s": "1.4e+14", "log10_rate_constant_per_s": {"rev-vdW-DF2": [4.4, 6.2, 7.5], "r²SCAN+rVV10": [1.4, 3.7, 5.4], "optB88-vdW": [4.4, 6.2, 7.5], "RPBE": [5.6, 7.2, 8.3], "range": [4.2, 3.5, 2.9], "range_without_RPBE": [3.0, 2.5, 2.1]}}, "backward": {"rev-vdW-DF2_zero_point_change_to_the_top_eV": 0.01, "rev-vdW-DF2_prefactor_over_the_top_at_300_°C_per_s": "2.0e+14", "log10_rate_constant_per_s": {"rev-vdW-DF2": [-15.9, -10.5, -6.7], "r²SCAN+rVV10": [-28.1, -20.6, -15.3], "optB88-vdW": [-15.7, -10.4, -6.6], "RPBE": [-12.5, -7.7, -4.4], "range": [15.6, 12.9, 10.9], "range_without_RPBE": [12.4, 10.2, 8.7]}}, "from_the_gas": {"about": "Of an ideal gas that is trapped at every collision, and then either leaves or takes this step, on 15 sites a nm². It assumes a free way to where the path begins, which may be a ready hole in the layer, so the real chance may be orders of magnitude lower.", "collisions_per_site_and_s_at_10_Pa": [18000.0, 16000.0, 15000.0], "log10_chance_per_collision_if_the_way_in_is_free": {"rev-vdW-DF2": [-2.3, -2.1, -1.9], "r²SCAN+rVV10": [-3.4, -3.0, -2.7], "optB88-vdW": [-2.1, -2.0, -1.8], "RPBE": [-5.5, -4.8, -4.2], "range": [3.4, 2.8, 2.4], "range_without_RPBE": [1.3, 1.0, 0.9]}}}, "in_rev-vdW-DF2": {"apart": {"HF*": "F to 1 Al", "F*": "F to 2 Al", "H*": "H to 2 Al"}, "along_the_path": {"before": {"eV_against_the_top_on_the_structures_mesh": -0.39, "parting_F1–H2_Å": 1.03, "bonded": "F to 1 Al"}, "top": {"eV_against_the_top_on_the_structures_mesh": 0.0, "parting_F1–H2_Å": 0.95, "bonded": "it lies clear of the slab"}, "after": {"eV_against_the_top_on_the_structures_mesh": -1.54, "parting_F1–H2_Å": 2.48, "bonded": "F to 1 Al; H to 2 Al"}}, "at_the_top": {"bonds_to_the_slab_Å": "none, and the nearest contact is 2.87 Å", "own_bonds_Å": {"F1–H2": 0.95}, "bader_charge_e": "not given, as its basins were doubtful", "work_function_eV": {"the_layer_alone": 4.76, "with_it": 4.75}, "wavenumbers_cm-1": "48i 45 92 239 387 3667", "to_the_nearest_spectators_Å": ["H2–F(l) 2.66", "F1–F(l) 3.03", "F1–F(l) 3.35"], "structure_Å": "F1 0.00 0.00 1.55; H2 0.58 -0.73 1.39; F(l) 2.63 -2.42 1.38; F(l) -2.16 1.43 -0.02; F(l) -0.83 3.19 0.98"}}, "notes": ["On the clean face, the saddle's mode hardly changes the reacting F–H distance, so it's mainly another motion, such as a turn, a slide or an approach to the slab."], "doubts": ["The barrier to getting through the layer from the gas has no estimate here, and may be what limits this step."], "notes_on_the_results": {"doubts": ["HF*, with the layer, moves an atom of the slab by about 2.0 Å, so it doesn't simply lie on the face as that was cut.", "F*, with the layer, moves an atom of the slab by about 2.02 Å, so it doesn't simply lie on the face as that was cut.", "H*, with the layer, moves an atom of the slab by about 1.57 Å, so it doesn't simply lie on the face as that was cut.", "The top, with the layer, moves an atom of the slab by about 1.62 Å, so it doesn't simply lie on the face as that was cut."]}, "run_times": ["a search for a fragment's layers with the learned potential PET-MAD (112 atoms): 1,731 s on 16 vCPUs (AMD EPYC).", "anneals by molecular dynamics, and relaxations with a learned potential, and not DFT (104 atoms): 91 s on one shared H100.", "relaxations with a learned potential, and not DFT (104 atoms): 2 s on one shared H100.", "rev-vdW-DF2 relaxation of a slab in our DFT code, 5 runs (104 atoms): 76 to 150 s each on 16 vCPUs (AMD EPYC, Intel Xeon).", "rev-vdW-DF2 single point on a slab in our DFT code, with a search for lower electronic states, 3 runs (104 to 106 atoms): 37 to 333 s each on 16 vCPUs (AMD EPYC).", "a search for a fragment's poses with the learned potential PET-MAD (90 atoms): 244 s on 16 vCPUs (AMD EPYC).", "a search for a step's saddles with the learned potential PET-MAD, 2 runs (90 to 106 atoms): 849 to 2,561 s each on 16 vCPUs (AMD EPYC).", "a search for a fragment's poses among spectators with the learned potential PET-MAD (106 atoms): 596 s on 16 vCPUs (AMD EPYC).", "rev-vdW-DF2 search for a saddle and its ends in our DFT code, with the learned potential PET-MAD choosing the steps (106 atoms): 1,116 s on 16 vCPUs (AMD EPYC).", "r²SCAN+rVV10 single point on a slab in our DFT code, with a search for lower electronic states, 2 runs (104 to 106 atoms): 138 to 543 s each on 16 vCPUs (AMD EPYC, Intel Xeon).", "optB88-vdW single point on a slab in our DFT code, with a search for lower electronic states, 2 runs (104 to 106 atoms): 37 to 48 s each on 16 vCPUs (AMD EPYC, Intel Xeon).", "RPBE single point on a slab in our DFT code, with a search for lower electronic states, 2 runs (104 to 106 atoms): 36 s each on 16 vCPUs (AMD EPYC).", "rev-vdW-DF2 force constants of an adsorbate by finite differences in our DFT code (106 atoms): 274 s on 16 vCPUs (AMD EPYC)."]}